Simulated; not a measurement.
{"property": "capture of carriers at a defect's level", "host": "monoclinic HfO₂", "formula": "HfO2", "space_group": "P2_1/c", "defect": "Ti on a site of Hf next to an interstitial H", "symbol": "Ti_Hf–H_i", "level": "(-2/-3)", "series": ["Capture at the levels of Ti_Hf–H_i in monoclinic HfO₂", "Capture at the (-2/-3) level of Ti_Hf in monoclinic HfO₂, alone and with a neighbouring defect", "Capture at the (-2/-3) level of H_i in monoclinic HfO₂, alone and with a neighbouring defect"], "method": "Every value is calculated by DFT, and not measured, in our plane-wave PAW DFT code. Each is under its method's name: the screened hybrid HSE06; DD-r²SCAN, which is r²SCAN with a share of 1/ε∞ = 0.22 of unscreened exact exchange; the middle-range hybrid HISS; or plain r²SCAN, whose gap is too narrow. The cell has 144 sites, on r²SCAN's lattice, with one mean-value k-point and smooth cutoffs centred on 510 eV (HSE06 and HISS) and 540 eV (DD-r²SCAN and r²SCAN). Each charge's start came from a search of many sites, shapes and spins in r²SCAN and HSE06, on an earlier build. HSE06 relaxed those starts. To find two states that a downhill path joins, one charge's structure is then given the other charge and relaxed. Each method relaxed both states at those spins, and followed each along the line through the minima, with closed shells kept unpolarised. Lower electronic states were searched for at both minima's structures, and not at the other points. The points take a looser SCF tolerance than the default, which moved a test's energy by under 0.2 meV. Where the carrier leaves its orbital on the defect, the difference of the two curves is extended as a straight line. Levels have Kumagai and Oba's correction (Phys. Rev. B 89, 195205), and count from that method's own band edges. The ions beyond the cell are added, as a second vibration that a point charge displaces, to the relaxation energies, Huang–Rhys factors, light, barriers and cross-sections. Cross-sections follow Alkauskas, Yan and Van de Walle (Phys. Rev. B 90, 075202), on each method's anharmonic curves. All take HSE06's electron–phonon coupling with the bands within 26 meV of the edge, uncorrected for the cell's charge, and a point charge's Sommerfeld factor at HSE06's harmonic mean mass. That analysis is by our own code. There is no spin–orbit coupling, dispersion term, vibrational entropy or narrowing of the gap by vibrations.", "lab_check": {"result": "This kind missed most of the marks that were set before it was compared with measurements. Only its levels passed. The figures are HSE06's, mostly for Si, Ge and GaN, and no gate oxide or silicon nitride was checked.", "levels": "Passed in HSE06 and DD-r²SCAN, and missed in the other two. 55 of 57 were found, and missed by 0.13 eV on average (10% of the gap), and by up to 0.67. DD-r²SCAN's missed by 0.13, HISS's by 0.18 and r²SCAN's by 0.28. Differences within a host missed by 0.14 eV, which is 90% of their mean size, though those over 0.2 eV had the right sign in 93% of pairs. The only three in oxides (Ga₂O₃ and ZnO) were all about 0.4 eV too shallow (34 to 71% of their depth). HSE06's gaps of GaN and AlN are 8% too narrow, and the other hybrids' 5 to 16% too wide. Oxides' gaps may be further off.", "relaxation_energies": "Missed. 20 were too large by 0.17 eV on average (53% of the measured mean), as an offset and not a factor, and the other hybrids' were larger still. In GaN about 0.07 eV of that comes from how the measured ones are defined. Changes within a host were good to 28%, and those over 0.1 eV had the right sign in 96% of pairs. Ten phonon energies were 37% too low, largely as they leave out the ions beyond the cell.", "light": "Missed. All 16 energies were too low, by 0.45 eV on average (17%; DD-r²SCAN's missed by 12% and HISS's by 11%) and by up to 1.3 in ZnO, though changes over 0.2 eV within a host all had the right sign. Ten widths in GaN were within 11% on average, but their order was unreliable.", "cross_sections": "Missed badly. 30 of 44 got a value. The 16 that release under three times their relaxation energy were off by a median factor of 10, and by up to 10⁵. The other 14 were off by a median factor of about 6,000, and by up to 10¹⁰ or more, nearly all too low, as were all 7 at attractive centres.", "barriers": "Missed. The cross-sections' own had a value for only 11, which missed by 0.02 eV on average, or as much as their size. Of the 16 classical barriers on the curves, 8 were under 0.1 eV, and the rest were 0.12 to 2.3 eV. So a high barrier or a small cross-section here doesn't show that the real capture is slow."}, "known_error": "A random sample, of 69 levels of 25 defects, was repeated in HSE06 in a cell about twice as large, at one k-point. In gaps over 2 eV the levels moved by 0.3% of the gap on average, the relaxation energies by 1.5% of their mean and the barriers by 5% of theirs. In narrower gaps those were 1.3%, 7% and 27%, the last mostly in a few cases. Cross-sections typically moved under twofold, but at worst by over 10⁵ (in Ge). By the later, fuller set of those repeats, about one in nine distances between the minima, and one in seven Huang–Rhys factors, moved by 10% or more. Searching 26 crossings in all coordinates changed their barriers by about 20% of their mean, and lowered 5 by over 0.1 eV. In a small cell, VASP's HSE06 repeated 172 sums of the two relaxation energies to 0.3% of their mean in the wider gaps, and to 0.5% in the narrower. In one more it ended in another electronic state, and was 55% higher. A barrier that rests on an extended curve is rough. Searching 61 defects again, with three times the random moves, found a lower state at 7 of their 183 stable charges (4%).", "definitions": "Q is the mass-weighted distance along the straight line from the higher charge's minimum (x = 0) to the lower's (x = 1). A charge's relaxation energy is its energy at the other's structure above its own minimum. Its phonon energy is from the cell's curvature along Q about that minimum, and its Huang–Rhys factor counts the phonons in its relaxation. A barrier on the curves is the least classical energy at which the two states meet, with the carrier at its band's edge. Tunnelling or a crossing off the line can make a real activation energy far lower, and a repulsive centre's field adds to it. Marcus's is (released − λ)²/4λ, for the mean relaxation energy λ, where the two are within twofold. A capture is inverted if it releases more than the final charge's relaxation energy. Light's energies are vertical ones, between the level and that band's edge. They're given where they lie in the gap and both charges keep the carrier on the defect, and don't show that it glows. A width is at half height, for a Gaussian. It takes one vibration along the line for all those in the cell, and so is narrower than they would give wherever soft and stiff ones both take part. A cross-section is for direct capture by many phonons alone, into one final structure, and is the coefficient over √(3kT/m), with the density-of-states mass. It leaves out capture through excited or hydrogen-like states, other vibrations, Auger capture and light, so a real one can be far larger. The carrier is taken to be in its band, though many oxides trap holes by themselves. A host's atom between the sites, with an empty site beside it, has sometimes just swung aside by about 1 Å, with its bonds whole. A small v is a vacancy.", "notes_with_values_in_HSE06_unless_they_name_another_method": ["In this host HSE06 traps a hole with no defect, about 0.11 eV from its band's edge. So a defect binds one only by as much as its level is deeper than that.", "Some of these results are doubtful; see the notes after them."], "band_gap_eV": {"HSE06": 5.72, "DD-r²SCAN": 6.58, "HISS": 6.58, "r²SCAN": 4.59}, "level_above_valence_band_eV": {"HSE06": 5.51, "DD-r²SCAN": 5.86, "HISS": 6.06, "r²SCAN": 4.64}, "distance_between_the_minima_u½Å": {"HSE06": 1.63, "DD-r²SCAN": 1.64, "HISS": 1.64, "r²SCAN": 1.52}, "longest_move_of_an_atom_Å": {"HSE06": 0.15, "DD-r²SCAN": 0.15, "HISS": 0.15, "r²SCAN": 0.14}, "part_of_each_relaxation_energy_from_ions_beyond_the_cell_eV": 0.28, "states": [{"charge": -2, "net_spin_μB": 1, "structure_in_HSE06": "One H lies between the sites, with 2 Hf at 1.98 to 2.00 Å and 4 O at 2.16 to 2.26 Å. One Ti lies on a 7-fold site of Hf, with 7 O at 1.96 to 2.39 Å. Those two atoms are 3.04 Å apart.", "relaxation_energy_eV": {"HSE06": 0.99, "DD-r²SCAN": 1.05, "HISS": 1.11, "r²SCAN": 0.81}, "phonon_energy_meV": {"HSE06": 49, "DD-r²SCAN": 51, "HISS": 53, "r²SCAN": 45}, "Huang_Rhys_factor": {"HSE06": 18.0, "DD-r²SCAN": 18.0, "HISS": 19.0, "r²SCAN": 15.0}}, {"charge": -3, "net_spin_μB": 2, "structure_in_HSE06": "One H lies between the sites, with 2 Hf at 1.99 Å and 4 O at 2.18 to 2.25 Å. One Ti lies on a 7-fold site of Hf, with 7 O at 2.12 to 2.36 Å. Those two atoms are 3.09 Å apart.", "relaxation_is_a_rough_one_from_an_extended_curve_in": "HSE06 and r²SCAN", "relaxation_energy_eV": {"HSE06": 0.93, "DD-r²SCAN": 1.0, "HISS": 1.08, "r²SCAN": 0.71}, "phonon_energy_meV": {"HSE06": 45, "DD-r²SCAN": 46, "HISS": 48, "r²SCAN": 39}, "Huang_Rhys_factor": {"HSE06": 18.0, "DD-r²SCAN": 19.0, "HISS": 20.0, "r²SCAN": 14.0}}], "electron_capture": {"reaction": "Ti_Hf–H_i(-2) + e⁻ → Ti_Hf–H_i(-3)", "centre": "repulsive", "energy_released_eV": {"HSE06": 0.21, "DD-r²SCAN": 0.72, "HISS": 0.52, "r²SCAN": -0.05}, "barrier_on_the_curves_eV": {"DD-r²SCAN": 0.02, "HISS": 0.08}, "Marcus's_barrier_eV": {"HSE06": 0.14, "DD-r²SCAN": 0.02, "HISS": 0.08, "r²SCAN": 0.22}, "absorbed_light_that_frees_the_carrier_eV": {"HSE06": 1.2, "DD-r²SCAN": 1.77, "HISS": 1.63, "r²SCAN": 0.76}, "direct_multiphonon_cross_section_at_300_K_cm²": {"HSE06": 9.9e-21, "DD-r²SCAN": 1e-18, "HISS": 1.4e-19, "r²SCAN": 3.7e-22}, "its_range_among_the_hybrids_in_decades": 2.0, "in_HSE06": {"coupling_eV_per_u½Å": 0.043, "coupling_taken_at": "Ti_Hf–H_i(-3)", "Sommerfeld_factor_at_300_K": 0.00016, "coefficient_at_300_K_cm³_per_s": 9.3e-14, "cross_section_cm²": {"150 K": 1.5e-22, "450 K": 9.6e-20}, "its_activation_energy_near_300_K_eV": 0.16}}, "hole_capture": {"reaction": "Ti_Hf–H_i(-3) + h⁺ → Ti_Hf–H_i(-2)", "centre": "attractive", "energy_released_eV": {"HSE06": 5.51, "DD-r²SCAN": 5.86, "HISS": 6.06, "r²SCAN": 4.64}, "barrier_rests_on_an_extended_curve_in": "HSE06, DD-r²SCAN, HISS and r²SCAN", "barrier_on_the_curves_eV": {"HSE06": "over 2.5", "DD-r²SCAN": "over 2.5", "HISS": "over 2.5", "r²SCAN": "over 2.5"}, "Marcus's_barrier_eV": {"HSE06": "over 2.5", "DD-r²SCAN": "over 2.5", "HISS": "over 2.5", "r²SCAN": "over 2.5"}, "emitted_light_eV": {"HSE06": 4.52, "DD-r²SCAN": 4.81, "HISS": 4.95, "r²SCAN": 3.82}, "its_width_at_0_K_eV": {"HSE06": 0.56, "DD-r²SCAN": 0.57, "HISS": 0.59, "r²SCAN": 0.51}, "doubts_on_the_cross_section": "In HSE06 the capture releases over three times its relaxation energy, where one vibration gives far too little, and other routes usually take over. An attractive centre often captures much faster through its hydrogen-like states.", "direct_multiphonon_cross_section_at_300_K_cm²": {"HSE06": "under 1e-24", "DD-r²SCAN": "under 1e-24", "HISS": "under 1e-24", "r²SCAN": "under 1e-24"}, "in_HSE06": {"coupling_eV_per_u½Å": 0.017, "coupling_taken_at": "Ti_Hf–H_i(-3)", "Sommerfeld_factor_at_300_K": 45.0}}, "agreement_between_methods": {"the_level_lies": {"in the gap's upper half": "HSE06, DD-r²SCAN and HISS", "outside the gap": "r²SCAN"}, "the_lower_barrier_on_the_curves_is": {"the electron's": "HSE06, DD-r²SCAN, HISS and r²SCAN"}, "the_electron's_capture_is": {"not inverted": "HSE06, DD-r²SCAN, HISS and r²SCAN"}, "the_hole's_capture_is": {"inverted": "HSE06, DD-r²SCAN, HISS and r²SCAN"}, "range_of_λ_among_the_hybrids_as_percent_of_its_mean": 13}, "atoms_in_HSE06": {"orbital_that_takes_the_carrier": "By Löwdin's projections at x = 0.5 and one k-point, which can make like atoms differ, it has 78% on Ti1 (mostly d), and 2% on the half of the atoms that is furthest from the defect.", "bonds_and_near_distances_that_change_most_Å_from_-2_to_-3": ["O1–Ti1 1.957 → 2.124", "O2–Ti1 2.036 → 2.167", "O4–Ti1 2.156 → 2.255", "O3–Ti1 2.085 → 2.182", "Hf3–O1 2.107 → 2.038", "O4–Hf4 2.207 → 2.141"], "columns": "atom | place at x = 0, in Å from the defect's middle | move to x = 1, in Å | moments at x = 0 and 1, in μB | Bader charges likewise", "nearest_atoms": ["Ti1 | 1.40 0.25 -0.54 | 0.10 -0.01 0.04 | 0.88 1.59 | 2.09 1.66", "H1 | -1.40 -0.25 0.54 | 0.04 0.01 0.02 | 0.00 0.00 | -0.53 -0.53", "O1 | -0.03 -1.03 -0.94 | -0.05 -0.08 -0.06 | 0.01 0.02 | -1.33 -1.34", "Hf1 | -1.41 -2.17 0.05 | 0.01 0.01 -0.01 | 0.00 0.01 | 2.69 2.67", "Hf2 | -1.89 -0.17 2.48 | 0.01 0.00 -0.01 | 0.00 0.00 | 2.70 2.69", "O2 | 0.29 1.77 0.24 | -0.05 0.06 0.04 | 0.01 0.03 | -1.35 -1.35", "O3 | 0.67 0.97 -2.36 | 0.01 0.01 -0.03 | 0.01 0.02 | -1.34 -1.35", "O4 | 2.99 1.39 -1.44 | 0.12 0.05 -0.07 | 0.01 0.03 | -1.41 -1.42", "O5 | -3.24 -1.28 1.01 | 0.01 0.01 0.00 | 0.00 0.00 | -1.40 -1.41", "O6 | -2.63 1.40 1.21 | -0.01 0.00 0.00 | 0.00 0.00 | -1.40 -1.40", "O7 | 2.08 -1.22 0.98 | 0.03 -0.05 0.05 | 0.02 0.03 | -1.41 -1.42", "O8 | -0.79 -1.84 2.02 | 0.00 -0.01 0.01 | 0.00 0.00 | -1.35 -1.35", "O9 | 2.58 -1.30 -1.68 | 0.04 -0.04 -0.01 | 0.01 0.02 | -1.39 -1.40", "O10 | 2.62 1.34 1.20 | 0.03 0.02 0.01 | 0.01 0.02 | -1.40 -1.42", "Hf3 | -0.97 -0.17 -2.62 | 0.03 -0.01 0.03 | 0.00 0.01 | 2.76 2.75", "Hf4 | 4.06 -0.14 -2.62 | 0.00 0.00 0.00 | 0.00 0.02 | 2.77 2.76"]}, "curves_in_HSE06": {"columns": "x | Q in u½Å | the cell's energy in eV above its own minimum, of Ti_Hf–H_i(-2) | of Ti_Hf–H_i(-3). Brackets mark a point that the curve leaves out, as one charge's electrons are changing their state there or before it, and a dash one that wasn't obtained.", "points": ["-1.69 | -2.75 | 2.613 | –", "-1.27 | -2.07 | 1.417 | –", "-0.86 | -1.39 | 0.617 | –", "-0.43 | -0.71 | 0.151 | (0.854)", "0.00 | 0.00 | 0.000 | (0.619)", "0.25 | 0.41 | 0.047 | 0.359", "0.50 | 0.81 | 0.184 | 0.160", "0.75 | 1.22 | 0.405 | 0.040", "1.00 | 1.63 | 0.704 | 0.000", "1.47 | 2.39 | (1.459) | 0.137", "1.98 | 3.23 | – | 0.593", "2.52 | 4.10 | – | 1.392", "3.10 | 5.04 | – | 2.592"]}, "host_crystal": {"primitive_cell_Å": ["5.1136 0.0000 -0.0068", "0.0000 5.1816 0.0000", "-0.8647 0.0000 5.2237"], "supercell_matrix": [[-1, 2, -1], [1, 2, 1], [2, -1, -1]], "nearest_image_Å": 12.4, "means_over_directions_in_r²SCAN": {"optical_permittivity": 4.55, "static_permittivity": 17.6, "mean_longitudinal_optical_phonon_meV": 83}, "masses_of_one_band_and_valley_in_HSE06": {"electron": {"density_of_states": 1.6, "harmonic_mean": 1.3}, "hole": {"density_of_states": 3.1, "harmonic_mean": 2.7}}}, "notes_on_the_results": {"notes_with_values_in_HSE06_unless_they_name_another_method": ["In the search for starts this pair at -2 and -3 lay above its separated parts at every Fermi level, so there it isn't bound, and would last only while they can't move.", "In r²SCAN the level lies outside the gap, so one of the two charges would give up its carrier to a band."]}, "run_times": ["HSE06 relaxation and search for lower electronic states in our DFT code, 3 runs (145 atoms): 38 to 53 s each on one H100.", "HSE06 in our DFT code: both charges' relaxations, the points of both curves, and the searches for lower electronic states (145 atoms): 356 s on one H100.", "HSE06 relaxation of the perfect supercell, and band edges in the primitive cell, in our DFT code (144 atoms): 19 s on one H200.", "HSE06 electron–phonon couplings with the band edges in our DFT code (145 atoms): 256 s on one H100.", "DD-r²SCAN in our DFT code: both charges' relaxations, the points of both curves, and the searches for lower electronic states (145 atoms): 412 s on one H100.", "DD-r²SCAN relaxation of the perfect supercell, and band edges in the primitive cell, in our DFT code (144 atoms): 17 s on one H200.", "HISS in our DFT code: both charges' relaxations, the points of both curves, and the searches for lower electronic states (145 atoms): 397 s on one H100.", "HISS relaxation of the perfect supercell, and band edges in the primitive cell, in our DFT code (144 atoms): 49 s on one H200.", "r²SCAN in our DFT code: both charges' relaxations, the points of both curves, and the searches for lower electronic states (145 atoms): 1,706 s on 32 vCPUs (AMD EPYC 9755).", "r²SCAN relaxation of the perfect supercell, and band edges in the primitive cell, in our DFT code (144 atoms): 20 s on 32 vCPUs (AMD EPYC)."]}